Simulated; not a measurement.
{"formula": "VRh", "space_group": "Cmmm", "property": "phonon-limited electrical resistivity", "method": {"name": "An attempt at harmonic phonons and their coupling to each spin's electrons by linear response in PBEsol, without spin–orbit coupling", "program": "dft", "known_error": "It leaves out magnons and disorder of the spins, and in our tests it gave 0.24 to 0.79 times the measured resistivities of seven magnets that are ordered at 300 K, and Fe's current a polarisation of 21%, against 77% measured in a film (arXiv:2412.20531)."}, "notes": ["It's in PBEsol since the DFT code's linear response in r²SCAN doesn't take magnets."], "caution": "The crystal's structure or ground state is in some doubt; see the notes after the results.", "structure": {"cell": {"a": 5.744, "b": 6.7, "c": 2.793}, "sites": [["V", "4g", 0.2055, 0, 0], ["Rh", "4j", 0, 0.2836, 0.5]], "relaxed_in": "r²SCAN", "starting_structure": "a calculated one from the Materials Project"}, "values": {"resistivity_300K_microohm_cm": null}, "ground_state": {"method": "r²SCAN", "program": "dft", "energy_above_hull_meV_per_atom": 0, "magnetic_order": "antiferromagnetic", "kind_of_order_is_decided_in_this_method": false}, "notes_on_the_results": {"notes": ["No value is given. PBEsol loses its moments, so the response would be of another state than the ground state's. Either state may be the real one.", "The remaining notes are on the crystal's structure and ground state.", "The magnetic order is undecided, since the lowest states are too close to rank with confidence. DFT often gives a metal weak moments that the real one lacks, so this one's may not be real."]}, "run_times": {"this_property": ["PBEsol single point (4 atoms, 168 k-points, spin-polarised): 6 s on 4 vCPUs (AMD EPYC).", "PBEsol relaxation (4 atoms, 686 k-points, 7 steps): 9 s on 4 vCPUs (AMD EPYC).", "PBEsol relaxation, 2 runs (4 atoms, 4,056 k-points): 15 s (6 steps) and 21 s (spin-polarised, 2 steps) on 16 vCPUs (AMD EPYC).", "Together these used 11 vCPU-minutes."]}}